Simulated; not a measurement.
{"material": "amorphous As₃₂Sn₇Te₆₁", "family": "infrared chalcogenide glasses", "design": {"base": "Te", "second": "As", "second_percent": 32, "third": "Sn", "third_percent": 7, "fourth": null, "fourth_percent": 0}, "nominal_atomic_percent": {"As": 32.0, "Sn": 7.0, "Te": 61.0}, "method": "One cell of this glass, which learned potentials quenched from the melt and DFT then relaxed. One cell's values scatter about the glass's. The melts were cooled under a load, which was chosen to bring six trial glasses near their measured densities. So fast a quench leaves more disorder than a real glass has, and the composition may really crystallise or unmix. VASP then calculated the cells in r²SCAN+rVV10 at one k-point, without spin. A cell counts as relaxed if no force is over 0.15 eV/Å. A learned potential proposes how the ions follow a strain or a field, and directions in which it slides are pinned. That can leave one cell's modulus a fifth too high. The moduli are Voigt's averages, an upper bound. Neighbours are counted within 0.4 Å of the sum of their covalent radii but not across four-membered rings, and their means are over the atoms. The mean bond length averages each kind of bond's median. The formation energy is from the elements' crystals and molecules, whose runs had their own cutoff and k-meshes, with no correction. The electrons' responses are plain r²SCAN's. The spectrum is of independent electrons on a finer mesh, with the empty bands raised by HSE06's shift. Tauc's line is fitted where α is 100,000 to 400,000 per cm. The index is at 1550 nm, from that spectrum alone. The index leaves out the defects' absorption, below the Tauc gap or under 0.25 eV in r²SCAN. A nearly gapless cell's index can be a fifth from the others'.", "check_against_measurements": {"summary": "Against measurements on chalcogenide films and glasses, this method's mean error, and its root-mean-square error in a change, were: density 3% low and 4% (32 cases, and 1 with no value); Young's modulus 14% low and 20% (32 cases); index 7% high and 11% (18 cases); dielectric constant κ 4% high and 24% (8 cases, and 2 with no value); Tauc gap 22% low and 29% (27 cases). Over amorphous materials of all sorts, they were 1% high and 2% for 50 bond lengths, and 1% high and 13% for 53 coordination numbers. Between like materials the Tauc gap did no better than predicting no change. There were too few cases to judge dielectric constant κ. No formation energy or thermal conductivity was compared.", "properties": {"density": {"bar": "met", "least_change_taken_as_resolved": "10%"}, "Young's modulus": {"bar": "missed, with an error in a change of 20%, against a bar of 13% and 44% for predicting no change", "least_change_taken_as_resolved": "22%"}, "refractive index": {"bar": "missed, with an error in a change of 11%, against a bar of 3.5% and 22% for predicting no change", "least_change_taken_as_resolved": "13%"}, "mean bond length": {"bar": "missed, with an error in a change of 2.7% among films, against a bar of 2% and 22% for predicting no change", "least_change_taken_as_resolved": "4%"}, "mean coordination number": {"bar": "missed, with an error in a change of 13% (15% among films), against a bar of 10% and 69% for predicting no change", "least_change_taken_as_resolved": "17%"}}, "failed": {"Tauc gap, between like materials": "an error in a change of 29%, against a bar of 9% and 24% for predicting no change"}}, "atoms_in_the_cell": {"As": 32, "Sn": 7, "Te": 61}, "density_g_per_cm3": 5.515, "youngs_modulus_gpa": 17.632, "mean_coordination": 2.64, "mean_bond_length_angstrom": 2.745, "formation_energy_ev_per_atom": 0.075, "refractive_index": 4.665, "tauc_gap_ev": 0.638, "bulk_modulus_gpa": 16.645, "shear_modulus_gpa": 6.661, "hse06_gap_between_levels_at_gamma_ev": 0.595, "failures": ["It gave no response to a field. The electrons didn't reach self-consistency."], "structure_from_the_learned_potential": {"cubic_cell_side_angstrom": 14.75, "positions_angstrom": {"As": [[2.111, 11.614, 7.455], [6.003, 11.359, 2.412], [14.105, 1.568, 2.676], [8.001, 14.573, 8.947], [10.583, 12.083, 13.374], [5.505, 6.834, 12.262], [2.24, 3.586, 6.534], [5.02, 7.688, 3.738], [12.953, 8.039, 8.127], [12.801, 11.713, 12.338], [14.207, 1.964, 5.099], [12.349, 14.615, 2.488], [1.151, 14.679, 2.346], [1.077, 11.79, 0.89], [7.547, 12.683, 0.991], [10.838, 9.279, 7.692], [14.232, 13.437, 9.652], [6.138, 12.984, 8.886], [9.372, 10.428, 11.976], [4.623, 13.42, 2.602], [6.984, 4.463, 14.75], [9.866, 12.336, 1.792], [11.246, 4.688, 11.932], [1.277, 10.192, 13.724], [11.83, 1.083, 11.406], [8.549, 4.453, 3.809], [9.928, 2.73, 11.194], [4.464, 10.597, 0.599], [13.568, 11.743, 8.005], [14.671, 5.801, 5.634], [1.866, 1.372, 5.521], [13.54, 9.845, 13.787]], "Sn": [[10.374, 8.096, 3.482], [7.63, 5.864, 6.064], [1.834, 4.518, 11.846], [13.725, 3.038, 14.702], [7.241, 12.315, 5.411], [7.382, 14.721, 12.967], [5.335, 9.465, 7.239]], "Te": [[4.822, 5.278, 4.856], [0.514, 2.939, 8.384], [14.727, 8.019, 2.264], [11.052, 11.699, 8.747], [1.82, 14.063, 8.495], [14.29, 13.662, 13.357], [10.771, 4.518, 14.532], [12.343, 4.461, 5.514], [4.583, 6.728, 14.726], [14.174, 8.442, 5.745], [6.238, 3.313, 3.388], [7.713, 11.04, 8.115], [10.349, 1.481, 3.084], [10.025, 12.374, 4.471], [3.845, 6.191, 8.715], [13.412, 10.846, 1.462], [6.542, 7.194, 8.618], [10.394, 3.423, 8.695], [2.601, 10.236, 2.458], [0.257, 6.354, 13.493], [10.581, 6.562, 6.082], [14.32, 9.742, 9.559], [13.464, 3.283, 11.689], [11.973, 10.252, 4.86], [1.604, 12.101, 11.99], [3.072, 4.267, 14.687], [1.726, 1.666, 11.353], [6.93, 14.724, 2.58], [2.829, 1.86, 3.14], [9.707, 13.783, 11.531], [4.137, 11.893, 5.754], [7.71, 3.713, 8.073], [5.533, 12.854, 11.494], [12.293, 6.759, 1.843], [1.589, 7.816, 11.574], [6.508, 1.353, 10.494], [10.052, 7.536, 9.665], [8.286, 6.401, 2.169], [1.617, 1.495, 14.175], [7.549, 9.824, 13.812], [12.423, 0.5, 8.875], [8.833, 2.5, 14.599], [7.2, 8.724, 4.868], [4.563, 0.262, 6.623], [11.076, 8.452, 12.039], [5.218, 2.647, 13.868], [12.017, 0.582, 14.652], [7.879, 5.785, 12.657], [0.804, 5.661, 9.409], [10.047, 9.84, 1.068], [1.04, 5.564, 3.277], [7.45, 0.456, 6.36], [13.195, 14.321, 5.546], [0.717, 13.021, 4.377], [3.944, 13.16, 0.004], [3.372, 10.187, 9.285], [4.68, 4.682, 10.942], [5.541, 10.07, 11.781], [3.273, 7.998, 5.698], [10.489, 1.409, 5.838], [4.465, 2.849, 7.743]]}}, "structure_relaxed_by_dft": {"cubic_cell_side_angstrom": 14.912, "positions_angstrom": {"As": [[2.093, 11.73, 7.546], [6.175, 11.365, 2.155], [14.341, 1.673, 2.636], [8.143, 14.622, 8.907], [10.787, 12.244, 13.543], [5.669, 6.943, 12.321], [2.284, 3.558, 6.709], [4.612, 7.473, 4.001], [13.088, 7.961, 8.274], [13.023, 11.92, 12.483], [14.474, 2.079, 5.072], [12.54, 14.887, 2.51], [1.226, 0.025, 2.315], [1.056, 11.971, 0.937], [7.669, 12.867, 0.83], [10.876, 9.145, 8.077], [14.279, 13.436, 9.753], [6.232, 13.061, 8.848], [9.736, 10.454, 12.149], [4.76, 13.378, 2.542], [6.959, 4.524, 0.034], [9.993, 12.486, 1.653], [11.251, 4.652, 12.11], [1.241, 10.308, 13.986], [12.079, 1.093, 11.457], [8.684, 4.737, 4.003], [10.104, 2.635, 11.193], [4.44, 10.742, 0.426], [13.617, 11.662, 8.148], [14.799, 5.868, 5.779], [1.947, 1.333, 5.658], [13.644, 10.008, 13.961]], "Sn": [[10.677, 8.146, 3.543], [7.723, 6.002, 6.297], [2.037, 4.723, 11.885], [13.916, 3.1, 14.801], [7.196, 12.563, 5.298], [7.383, 14.837, 13.03], [5.33, 9.701, 7.175]], "Te": [[4.962, 5.078, 5.256], [0.438, 3.047, 8.535], [0.039, 8.123, 2.33], [11.204, 11.558, 9.129], [1.742, 14.103, 8.663], [14.573, 13.796, 13.514], [10.807, 4.423, 14.738], [12.525, 4.447, 5.4], [4.592, 6.834, 14.718], [14.066, 8.423, 5.821], [6.401, 3.486, 3.505], [7.805, 11.158, 7.923], [10.443, 1.508, 3.074], [10.037, 12.638, 4.379], [3.92, 6.352, 8.681], [13.567, 10.971, 1.499], [6.538, 7.473, 8.665], [10.591, 3.486, 8.744], [2.733, 10.444, 2.456], [0.194, 6.279, 13.58], [10.756, 6.568, 6.091], [14.552, 9.661, 9.617], [13.551, 3.363, 11.807], [11.746, 10.489, 4.952], [1.593, 12.123, 12.138], [3.037, 4.391, 14.725], [1.615, 1.859, 11.375], [6.989, 14.811, 2.561], [3.011, 1.731, 3.303], [9.809, 13.901, 11.751], [4.11, 12.143, 5.81], [7.862, 3.859, 8.267], [5.617, 12.975, 11.475], [12.519, 6.876, 1.828], [1.759, 7.805, 11.851], [6.809, 1.346, 10.482], [9.966, 7.604, 10.056], [8.407, 6.723, 2.371], [1.616, 1.644, 14.23], [7.761, 9.97, 13.865], [12.516, 0.389, 8.972], [8.772, 2.534, 14.82], [6.815, 8.76, 4.768], [4.503, 0.193, 7.047], [11.394, 8.422, 12.289], [5.253, 2.728, 14.054], [12.275, 0.617, 14.849], [7.986, 5.841, 12.903], [0.845, 5.724, 9.491], [10.18, 9.942, 1.168], [1.121, 5.748, 3.454], [7.476, 0.47, 6.384], [13.48, 14.621, 5.613], [0.663, 13.265, 4.347], [3.994, 13.338, 14.869], [3.53, 10.412, 9.342], [4.877, 4.798, 10.964], [5.847, 10.187, 11.752], [3.087, 8.176, 6.021], [10.306, 1.607, 5.826], [4.477, 2.828, 8.026]]}}, "run_times": ["melt and quench on a learned NEP in LAMMPS, and an anneal on PET-MAD-S 1.6, 6 runs (100 atoms): 1,003 to 1,765 s each on 4 vCPUs (AMD EPYC).", "r²SCAN+rVV10 relaxation in VASP, 6 runs (100 atoms): 728 to 1,794 s each on 16 vCPUs (AMD EPYC).", "r²SCAN response to a field in VASP, with no result, 3 runs: 73 to 12,685 s each on 16 vCPUs (AMD EPYC, Intel Xeon).", "r²SCAN+rVV10 elastic constants in VASP, 6 runs (100 atoms): 1,165 to 2,576 s each on 16 vCPUs (AMD EPYC).", "HSE06 levels in VASP, 4 runs (100 atoms): 221 to 476 s each on 16 vCPUs (AMD EPYC).", "r²SCAN optical spectrum in VASP, 4 runs (100 atoms): 683 to 1,313 s each on 16 vCPUs (AMD EPYC).", "r²SCAN response to a field in VASP (100 atoms): 1,717 s on 16 vCPUs (Intel Xeon).", "r²SCAN+rVV10 force constants in VASP (100 atoms): 886 s on 16 vCPUs (AMD EPYC)."]}